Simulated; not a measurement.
{"film": "amorphous In–Ga–Zn oxide (In:Ga:Zn = 2:3:1)", "defect": "an oxygen vacancy", "method": "Plane-wave PAW DFT in VASP 6.6.1, with the potentials In_d, Ga_d_GW, Zn, O and H, at 450 eV, in a periodic amorphous cell of about 72 metal atoms, made self-consistent at the one k-point (¼, ¼, ¼). Each run begins with a rough one in PBEsol, which in a charged cell gives a BRMIX warning, as it starts from neutral atoms. Every run is a single point at a structure that r²SCAN relaxed in our DFT code, in a cell that a learned potential had quenched. A defect's structure is a minimum from a search about one site. It needn't be the lowest there, nor its charge the stable one. The cell has one defect for about 100 O, and a uniform background cancels any charge. Its O are matched to the perfect film's by the least movement, which also names any vacant site, and a distance from the defect is from the nearest of that site and its H. r²SCAN and LAK are meta-GGAs, and HSE06 is a screened hybrid. A shift is a core electron's binding energy, as XPS sees it, less its element's mean in the perfect cell. An initial-state shift has no hole, and is that of the depth of r²SCAN's 1s level, for the metals too. A shift with the hole comes from the cost in total energy of taking an electron from one atom's O 1s, In 3d, Ga 2p or Zn 2p shell and out of the cell, while the valence electrons relax, without spin, and the atoms and the other core electrons are held. That cost less the 1s level's depth is set against its mean over eight O, or two atoms of that metal, drawn at random from the perfect cell, and the difference is added to the initial-state shift. A defect's cell is aligned with the perfect one on the levels of the half of the atoms that lie furthest from the defect. The atoms described are any hydroxyl's O, the nearest metal to any H on metal and, where electrons are trapped, the nearby metal or pair of metals whose spheres gain most s electrons in r²SCAN. Beside an H, those must also match the metals that hold the electrons in our DFT code. If that leaves no O or no metal, the most changed one is added, which is that within 4 Å whose 1s level the defect moves most, up or down. In, Ga and Zn count as bonded to O within 2.65, 2.35 and 2.5 Å, and to H within 2.45, 2.2 and 2.25, and H to O within 1.3.", "film's_making": "The film is modelled by 8 cubic, periodic and stoichiometric cells of 174 atoms, with no surface and no hydrogen of their own. A learned potential cooled each from a melt, at 10 K/ps from 1,900 to 700 K, at no pressure. r²SCAN relaxed the cells to zero pressure, though a cube keeps a shear stress of about 1 GPa, and aged them: it put a vacancy (neutral, and +2) or a proton at each O, or a hydride beside each metal atom, relaxed, undid that and relaxed again, and kept any form that was over 0.04 eV lower with no O–O or metal–metal bond. A wider search can still find lower ones. A sputtered or ALD film isn't made so, and its structure may differ.", "known_errors": "An initial-state shift can have the wrong sign beside a defect: in our first 450 or so defects, r²SCAN's hole added 0.4 to 1.0 eV at a hydroxyl, and took 0.3 to 1.0 eV from a metal with trapped electrons, 0.2 ± 0.1 from a hydride's metal and 0.1 ± 0.2 from an O beside a vacancy. Beside a charged defect that was alone, with no free carriers, the shifts would be roughly 0.2 eV higher for each positive charge and lower for each negative one, which can be 100% of them, and that isn't added. The few drawn atoms leave the zero of the shifts with a hole unsure by about 0.04 eV, or 8% of a shift of 0.5 eV. In five defects' cells, a cutoff of 600 eV or four k-points moved r²SCAN's shifts by at most 0.01 eV, or 2% of their mean size. Between gases, such shifts were within about 5% of those of PySCF with all electrons, though each metal had only two or three gases. No larger cell was tried, and no second code has repeated a film.", "lab_check": "Against hydroxyls' measured O 1s shifts in eight crystalline hydroxides and oxyhydroxides, r²SCAN's were 14% (0.16 eV) off on average, mostly too small, which passes our bar of 25%. LAK's and HSE06's were 12% off. In amorphous InGaZnO₄, ZnGa₂O₄ and ZnAl₂O₄, seven separations of O 1s from a metal's line, less the same in that metal's own oxide, were 92% (0.23 eV) off in r²SCAN, which misses that bar, though the sources themselves scatter by 0.1 to 0.3 eV. The shifts of metal–metal bonds in GaSe and InSe had the right sign and were 33% too small, but are too few for a test. No shift at a vacancy or a hydride was checked.", "series": "XPS shifts: oxygen vacancies in amorphous In–Ga–Zn oxide (In:Ga:Zn = 2:3:1)", "cell": {"name": "cell 4, site 163", "atoms_with_no_defect": "In24 Ga36 Zn12 O102", "side_Å": 13.04, "film's_density_g/cm³": 5.81}, "charge": "+2", "metals_about_the_vacant_site_in_the_perfect_film": "In2GaZn", "atoms_within_4_Å_of_the_defect_or_described_below,_by_their_numbers_in_this_cell,_xyz_in_Å": "the vacant site: 0.00 0.00 0.00; O 105: 1.14 -0.25 -1.50; In 0: 1.41 0.88 1.10; Zn 68: -0.14 1.25 -1.57; O 79: -1.88 1.28 -0.55; In 19: 0.28 -2.13 -1.06; O 172: -1.71 -1.63 -0.77; Ga 28: -2.63 -0.30 0.03; O 128: 1.16 2.42 -0.33; O 162: 1.88 -2.02 0.34; O 169: 1.18 -0.39 2.66; O 142: -2.59 -0.67 1.83; O 127: -1.28 2.10 2.15; O 90: 3.41 0.88 0.43; Ga 27: -2.31 2.71 0.65; O 111: -0.41 0.86 -3.57; Ga 37: 2.22 -0.15 -3.04; O 101: 0.03 -3.23 2.04; O 157: 1.67 2.36 2.57; O 108: -0.73 3.25 -2.06; Ga 56: -2.39 0.87 3.01; In 18: 3.79 -1.20 -0.29; O 84: -0.78 -2.27 -3.19", "atoms": [{"line": "O 1s of atom 162", "is": "the most changed O within 4 Å", "neighbours_(and_how_many_O_each_metal_has)": "Ga at 1.88 Å (4 O), In at 2.13 Å (5 O), In at 2.17 Å (6 O)", "from_the_defect_Å": 2.78, "in_the_perfect_film": "Ga at 1.85 Å (4 O), In at 2.10 Å (6 O), In at 2.12 Å (5 O)", "moved_from_there_Å": 0.38, "initial-state_shift_in_r²SCAN_eV": -0.02, "of_which_the_change_from_the_perfect_film_eV": 0.41, "shift_with_the_hole_eV": {"r²SCAN": -0.26, "LAK": -0.26, "HSE06": -0.25}}, {"line": "In 3d of atom 0", "is": "the most changed metal within 4 Å", "neighbours": "O at 2.03, 2.11, 2.11 and 2.12 Å; nearest metal Zn at 2.85 Å", "from_the_defect_Å": 2.0, "in_the_perfect_film": "O at 2.03, 2.07, 2.10, 2.18 and 2.38 Å; nearest metal Zn at 2.97 Å", "moved_from_there_Å": 0.36, "initial-state_shift_in_r²SCAN_eV": 0.84, "of_which_the_change_from_the_perfect_film_eV": 0.64, "shift_with_the_hole_eV": {"r²SCAN": 0.67, "LAK": 0.7, "HSE06": 0.77}}], "other_atoms_within_4_Å": {"columns": "the atom (and its neighbours), its distance from the defect in Å, its initial-state shift in r²SCAN, and the change in that from the perfect film, in eV", "rows": ["O 105 (InGaZn, was In2GaZn) 1.90 0.35 -0.06", "Zn 68 (5 O) 2.01 0.40 -0.11", "O 79 (Ga2Zn, was Ga3) 2.34 0.43 0.23", "In 19 (5 O) 2.40 0.08 0.01", "O 172 (InGa2) 2.48 0.05 0.27", "Ga 28 (4 O) 2.65 0.38 0.14", "O 128 (InGaZn2) 2.70 0.83 0.13", "O 169 (In3Zn) 2.94 0.47 0.14", "O 142 (Ga3) 3.24 0.80 0.06", "O 127 (InGa2) 3.26 -0.06 -0.27", "O 90 (In2GaZn) 3.55 0.28 0.21", "Ga 27 (5 O) 3.62 0.10 -0.06", "O 111 (Ga3Zn, was Ga2Zn) 3.70 0.13 0.03", "Ga 37 (4 O) 3.77 0.18 -0.17", "O 101 (InGa2) 3.82 0.16 0.07", "O 157 (In4) 3.87 0.02 -0.20", "O 108 (Ga2Zn, was Ga2) 3.92 -0.23 0.13", "Ga 56 (5 O) 3.94 0.24 0.15", "In 18 (6 O) 3.98 0.07 0.29", "O 84 (In2Ga2, was InGa2) 3.99 0.04 0.26"]}, "initial-state_shifts_in_r²SCAN_of_the_cell's_101_O": {"mean_change_from_the_perfect_film_of_the_14_within_4_Å_eV": 0.1, "greatest_eV": {"here": 1.13, "at_the_same_sites_in_the_perfect_film": 1.05}, "number_over_+0.8_eV": {"here": 5, "at_the_same_sites_in_the_perfect_film": 1}}, "rough_addition_to_the_shifts_beside_the_defect_if_it_were_alone,_with_no_background_or_free_carriers,_as_a_point_charge_in_the_film's_calculated_static_permittivity_eV": 0.4, "mean_seconds_for_one_hole_on_16_vCPUs,_with_the_last_two_starting_from_r²SCAN's_orbitals": {"the start in PBEsol": 390, "r²SCAN": 678, "LAK": 749, "HSE06": 3946}, "run_times": ["r²SCAN ground state, with core levels and field gradients, in VASP, 2 runs (173 to 174 atoms): 402 to 665 s each on 16 vCPUs (AMD EPYC, Intel Xeon).", "single points with a core hole in r²SCAN, then LAK, then HSE06, in VASP, 2 runs (173 atoms): 4,712 to 6,816 s each on 16 vCPUs (AMD EPYC).", "LAK ground state, with core levels and field gradients, in VASP (173 atoms): 777 s on 16 vCPUs (Intel Xeon).", "HSE06 ground state, with core levels and field gradients, in VASP (173 atoms): 3,935 s on 16 vCPUs (AMD EPYC)."]}